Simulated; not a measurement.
{"formula": "MnAl3", "space_group": "Pmmn", "property": "electric field gradients and quadrupole couplings", "method": {"name": "r²SCAN", "program": "dft", "known_error": "In our tests on 74 crystals, none a known magnet or with a U, 83 quadrupole couplings lay typically 10% from the measured ones, but small ones can be far off, and in four salts with nearly degenerate d orbitals Fe's Mössbauer splittings were mostly 1.6 to 3 times too large."}, "notes": ["The gradients are for atoms at rest. Vzz is the tensor's principal value of largest size. A coupling is the size of eQVzz/h, for the isotope's tabulated quadrupole moment Q (Stone, IAEA, INDC(NDS)-0833, 2021). A site's number counts its element's sites in the structure's order.", "The gradients are those of the magnetic state, whose order, uneven filling of the orbitals or slight distortion can give a site a gradient or an asymmetry that the structure's symmetry forbids. Where it makes a site's atoms differ, the largest is given. An NQR line leaves out the hyperfine field of that order, which would split it.", "The remaining notes are on the crystal's structure and ground state.", "r²SCAN can give a metal moments that are too large, or that the real one lacks, and can choose the wrong order."], "caution": "Some of these results are doubtful; see the notes after them.", "values": {"sites": {"Mn": {"Vzz_1e21_V_per_m2": 1.13, "asymmetry": 0.24, "isotope": "55Mn", "quadrupole_coupling_size_MHz": 9.0, "highest_NQR_line_MHz": 2.67}, "Al1": {"Vzz_1e21_V_per_m2": -1.31, "asymmetry": 0.55, "Vzz_axis": "along b (towards a neighbouring Mn)", "isotope": "27Al", "quadrupole_coupling_size_MHz": 4.66, "highest_NQR_line_MHz": 1.33}, "Al2": {"Vzz_1e21_V_per_m2": 0.99, "asymmetry": 0.44, "Vzz_axis": "along a", "isotope": "27Al", "quadrupole_coupling_size_MHz": 3.52, "highest_NQR_line_MHz": 1.02}}}, "structure": {"origin_choice": 2, "cell": {"a": 4.583, "b": 5.268, "c": 4.754}, "sites": [["Mn", "2a", 0.25, 0.25, 0.1501], ["Al", "2b", 0.25, 0.75, 0.1459], ["Al", "4e", 0.25, 0.0009, 0.6585]], "relaxed_in": "r²SCAN", "starting_structure": "a calculated one from the Alexandria database"}, "ground_state": {"method": "r²SCAN", "program": "dft", "energy_above_hull_meV_per_atom": 20, "magnetic_order": "antiferromagnetic"}, "notes_on_the_results": {"notes": ["By Löwdin's projections, Al1's p orbital along the axis of Vzz holds 0.81 electrons, and the two across it 0.71 each on average; Al2's p orbital along the axis of Vzz holds 0.75 electrons, and the two across it 0.79 each on average. These counts move charge from anions to cations, so they compare only between sites with like neighbours, and to about 0.03 electron. In our tests an imbalance of under 0.2 electron followed the gradient poorly.", "At Mn, a coarser mesh of k-points may change the gradient by up to a quarter, or by 0.04 × 10²¹ V/m² where it is small.", "The remaining notes are on the crystal's structure and ground state.", "Another structure of this formula, one built by analogy with a form of CrAl₃, in space group I4/mmm, lies 16 meV per atom below the crystal."]}, "run_times": {"this_property": ["r²SCAN single point with electric field gradients, 2 runs (16 atoms, spin-polarised): 21 s (392 k-points) and 22 s (800 k-points) on 16 vCPUs (AMD EPYC).", "r²SCAN single point (16 atoms, 392 k-points, spin-polarised): 18 s on 16 vCPUs (AMD EPYC).", "Together these used 16 vCPU-minutes."]}}